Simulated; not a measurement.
{"formula": "Ba3W2O9", "space_group": "R-3c", "property": "electric field gradients and quadrupole couplings", "method": {"name": "r²SCAN", "program": "dft", "known_error": "In our tests on 74 crystals, 83 quadrupole couplings of various elements lay typically 10% from the measured ones, and within 25% four times in five, though small ones can be far off."}, "notes": ["The gradients are for atoms at rest. Vzz is the tensor's principal value of largest size. A coupling is the size of eQVzz/h, for the isotope's tabulated quadrupole moment Q (Stone, IAEA, INDC(NDS)-0833, 2021). A site's number counts its element's sites in the structure's order.", "Spin–orbit coupling is left out, which can move the gradients at and beside W. In our tests it moved some heavy elements' by next to nothing, and Bi's in Bi₂Se₃ by over half.", "We haven't compared a gradient at W with measurement, so the known error doesn't cover it.", "The remaining notes are on the crystal's structure and ground state.", "In a wide-gap oxide of Ti, V, Nb, Ta, Mo or W, the gap in r²SCAN is typically 0 to 15% below the measured edge of absorption, by our tests."], "values": {"sites": {"Ba": {"Vzz_1e21_V_per_m2": -2.24, "asymmetry": 0.79, "isotope": "137Ba", "quadrupole_coupling_size_MHz": 12.8, "highest_NQR_line_MHz": 7.01}, "W": {"Vzz_1e21_V_per_m2": 21.0, "asymmetry": 0.0}, "O1": {"Vzz_1e21_V_per_m2": -4.35, "asymmetry": 0.34, "Vzz_axis": "at right angles to c", "isotope": "17O", "quadrupole_coupling_size_MHz": 2.7, "highest_NQR_line_MHz": 0.791}, "O2": {"Vzz_1e21_V_per_m2": -2.2, "asymmetry": 0.1, "Vzz_axis": "at 43° to its shortest bond (to W)", "isotope": "17O", "quadrupole_coupling_size_MHz": 1.36, "highest_NQR_line_MHz": 0.409}}}, "structure": {"cell": {"a": 10.159, "c": 13.996}, "sites": [["Ba", "18e", 0.3291, 0, 0.25], ["W", "12c", 0, 0, 0.145], ["O", "18e", 0.8549, 0, 0.25], ["O", "36f", -0.0014, 0.1604, 0.0896]], "relaxed_in": "r²SCAN", "starting_structure": "a measured one from the Crystallography Open Database"}, "ground_state": {"method": "r²SCAN", "program": "dft", "energy_above_hull_meV_per_atom": 0, "magnetic_order": "none"}, "notes_on_the_results": {"notes": ["By Löwdin's projections, O1's p orbital along the axis of Vzz holds 1.73 electrons, and the two across it 1.63 each on average; O2's p orbital along the axis of Vzz holds 1.65 electrons, and the two across it 1.60 each on average. These counts move charge from anions to cations, so they compare only between sites with like neighbours, and to about 0.03 electron. So small an imbalance says little about the gradient."]}, "run_times": {"this_property": ["r²SCAN single point with electric field gradients (28 atoms, 108 k-points): 14 s on 16 vCPUs (Intel Xeon).", "r²SCAN single point (28 atoms, 108 k-points): 12 s on 16 vCPUs (Intel Xeon).", "Together these used 6.9 vCPU-minutes."]}}